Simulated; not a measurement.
{"property": "migration barrier of a dopant or an impurity", "host": "ZrO2", "host_structure": "monoclinic", "guest": "W", "defect": "interstitial W", "charge": 6, "unpaired_electrons": 0, "choice_of_charge": "A rough first look in r²SCAN tried the charges +6, +5, +4, +3 and +2. This one was taken as the lowest of those over part of the gap. It needn't be the stable one at a given Fermi level.", "definition": "The highest point of the lowest path that was found on which the guest can travel without end in at least one direction, counted from the defect's lowest form (a form is a relaxed local minimum), at a fixed charge and spin. As for diffusion in equilibrium, the path needn't pass through that form, though a guest that starts there has to get out of it first. The guest may take a host atom's site while that atom stays beside it (within 3.3 Å for the lowest form, unless the path has a lower one, and about 4.7 Å on the way, or 0.3 Å more in the larger cell). It leaves out the energy to form the defect, and any trapping at others.", "method": "Plane-wave PAW DFT in our DFT code, on the host's r²SCAN lattice, with the supercell fixed and all atoms free. Forms were relaxed from many starts and joined by climbing-image elastic bands, in r²SCAN at 420 eV, in 96 sites with one mean-value k-point. The search then went on from its low forms and hops in 240 sites with the Γ point. In all it took 229 relaxations and 196 bands in r²SCAN. r²SCAN's barrier is from single points on the deciding structures, at 520 eV with one mean-value k-point. HSE06's adds to each of those the change from r²SCAN to HSE06 in the 96-site cell, where both relaxed the forms and the bands. HSE06 had no search of its own. The barrier has no spin polarisation. Single points at 420 eV, with the searches' k-points, then tested the lowest form and the highest saddle against r²SCAN's triplet and, if that lay under 2.5 eV above, against a start with opposite spins. Warnings about magnetism can come from those. A charged cell has a uniform background, and no correction, which would nearly cancel in a barrier. There is no zero-point, thermal, spin–orbit or added dispersion term.", "known_errors": "Against measured barriers of interstitials, r²SCAN missed 13 in covalent semiconductors, mostly silicon, by 0.11 eV on average (at worst 0.75 too low); 5 of H, Li and He in TiO₂, SnO₂ and In₂O₃ by 0.42 eV on average (at worst 1.15 too low); and 10 loosely measured ones, most in nitrides, by 0.43 eV on average (at worst 1.15 too low). HSE06 did about as well. None was of a halogen or in HfO₂, ZrO₂ or Al₂O₃, and a measured barrier can include trapping or be along a harder direction. The search can miss a lower form or path. A second one, with other random starts and twice the effort, moved 3 of 97 barriers by over 0.1 eV. VASP, on the same structures, came within 0.02 eV of 18 r²SCAN barriers of closed-shell defects in hosts with a gap, on average, and 0.11 at worst.", "doubts": ["Some of these results are doubtful; see the notes after them."], "migration_barrier_eV": {"r2SCAN": 2.24, "HSE06": 2.23}, "r2SCAN_barrier_is_for_travel": "along [1 0 1]", "directions": {"about": "These are r²SCAN's as relaxed, and those by extent count from form A. Directions and planes are in the conventional cell, and stand for their equivalents, which together may span more dimensions than one path does. All but the lowest had a lighter search, and so are upper bounds.", "r2SCAN_barriers_by_extent_of_travel_eV": {"along [1 0 1]": 2.24, "in all three dimensions": 2.9}, "if_it_never_rests_on_a_host_site": {"r2SCAN_barrier_eV": 2.05, "from_a_form_whose_r2SCAN_energy_is_eV": 0.19, "which_is": "W between the sites. Nearest to the guest are 6 O at 1.86 to 2.06 Å and 1 O at 2.27 Å."}}, "path": {"about": "Structures and energies here are r²SCAN's as relaxed, before the final single points, and energies count from form A. A letter stands for all of a form's copies by symmetry, and a hop may be taken either way. Up to five of the lowest forms are listed, with those on the path. Other atoms than those named may lie well off their sites.", "forms": {"A": {"r2SCAN_energy_eV": 0.0, "is": "W on a site of Zr, with a displaced Zr atom 3.2 Å from it. Nearest to the guest are 5 O at 1.81 to 2.01 Å and 1 O at 2.25 Å."}, "B": {"r2SCAN_energy_eV": 0.09, "is": "W on a site of Zr, with a displaced Zr atom 3.2 Å from it. Nearest to the guest are 5 O at 1.81 to 2.04 Å and 1 O at 2.24 Å."}, "C": {"r2SCAN_energy_eV": 0.19, "is": "W between the sites. Nearest to the guest are 6 O at 1.86 to 2.06 Å and 1 O at 2.27 Å."}, "D": {"r2SCAN_energy_eV": 0.38, "is": "W between the sites. Nearest to the guest are 5 O at 1.88 to 1.98 Å and 2 O at 2.19 to 2.21 Å."}, "E": {"r2SCAN_energy_eV": 0.4, "is": "W between the sites. Nearest to the guest are 6 O at 1.87 to 1.96 Å."}, "F": {"r2SCAN_energy_eV": 0.49, "is": "W between the sites, with a displaced Zr atom 2.9 Å from it. Nearest to the guest are 6 O at 1.87 to 1.98 Å."}, "G": {"r2SCAN_energy_eV": 0.68, "is": "W 0.7 Å from a site of Zr, with a displaced Zr atom 2.8 Å from it. Nearest to the guest are 6 O at 1.80 to 2.19 Å."}, "H": {"r2SCAN_energy_eV": 1.01, "is": "W between the sites, with a displaced Zr atom 3.0 Å from it. Nearest to the guest are 5 O at 1.79 to 1.95 Å."}, "I": {"r2SCAN_energy_eV": 1.18, "is": "W between the sites. Nearest to the guest are 6 O at 1.83 to 1.96 Å."}}, "hops": [{"hop": 1, "between": ["D", "C"], "largest_moves": "Zr by 0.7 Å", "r2SCAN_energies_along_it_eV": [0.38, 0.42, 0.4, 0.24, 0.19]}, {"hop": 2, "between": ["D", "E"], "largest_moves": "W by 0.8 Å, O by 0.7 Å, O by 0.7 Å and O by 0.6 Å", "r2SCAN_energies_along_it_eV": [0.38, 0.59, 0.65, 0.57, 0.4]}, {"hop": 3, "between": ["I", "D"], "largest_moves": "W by 1.6 Å and Zr by 1.5 Å", "r2SCAN_energies_along_it_eV": [1.18, 1.89, 1.92, 2.24, 1.72, 1.03, 0.38], "is_the_highest": true}, {"hop": 4, "between": ["I", "H"], "largest_moves": "Zr by 1.4 Å and W by 1.4 Å", "r2SCAN_energies_along_it_eV": [1.18, 1.34, 1.72, 1.75, 1.85, 1.73, 1.76, 1.56, 1.01]}, {"hop": 5, "between": ["H", "G"], "largest_moves": "W by 1.5 Å, Zr by 1.2 Å and O by 1.1 Å", "r2SCAN_energies_along_it_eV": [1.01, 1.49, 1.74, 1.71, 1.85, 1.38, 0.93, 0.85, 0.68]}, {"hop": 6, "between": ["F", "G"], "largest_moves": "O by 0.7 Å and W by 0.6 Å", "r2SCAN_energies_along_it_eV": [0.49, 0.68, 0.94, 0.8, 0.68]}, {"hop": 7, "between": ["I", "F"], "largest_moves": "O by 0.9 Å, O by 0.9 Å and W by 0.8 Å", "r2SCAN_energies_along_it_eV": [1.18, 1.48, 1.32, 1.11, 0.62, 0.49]}], "a_sequence_of_hops_that_repeats": [1, 2, 2, 3, 4, 5, 6, 7, 3, 1], "at_the_highest_saddle": "Nearest to the guest are 6 O at 1.81 to 2.01 Å.", "r2SCAN_top_of_the_lowest_path_found_that_passes_through_A_as_relaxed_eV": 2.26, "in_HSE06": "Its value is from another path than this one, which comes close in r²SCAN."}, "r2SCAN_as_relaxed_by_sites_in_the_supercell_eV": {"96": 3.05, "240": 2.24}, "structures": {"about": "The cells are the host's r²SCAN ones. The atoms are those within 4.5 Å of the guest, in Å from it, as r²SCAN relaxed them. The saddle needn't lie beside the lowest form.", "space_group": "P2_1/c (14)", "conventional_cell_ang": [[5.154, 0.0, 0.0], [0.0, 5.226, 0.0], [-0.872, 0.0, 5.259]], "supercell_ang": [[-3.41, 10.451, -10.518], [3.41, 10.451, 10.518], [14.59, 0.0, 5.259]], "lowest_form": ["W 0.00 0.00 0.00", "O -0.81 1.34 0.91", "O -1.46 -1.07 -0.19", "O -0.45 0.66 -1.72", "O 0.87 -1.13 1.27", "O 1.74 0.97 -0.30", "O 1.25 -1.50 -1.13", "O 1.46 1.24 2.38", "Zr 2.85 -0.01 1.53", "Zr -2.41 -0.37 -2.13", "O -1.15 -1.83 -2.77", "Zr 2.85 -0.39 -2.07", "Zr 0.56 2.39 -2.57", "O -1.94 -1.77 2.46", "O -3.33 1.18 -0.81", "Zr 2.36 -2.75 0.50", "O 3.60 -1.04 -0.08", "Zr -0.32 2.29 2.95", "Zr 2.39 2.87 0.64", "O -1.00 -3.56 0.91", "Zr -2.81 -2.60 0.65", "Zr 0.56 -2.98 -2.51", "Zr -2.82 2.72 0.58", "O -1.54 0.78 3.58", "O 1.29 3.66 -1.04", "Zr -0.29 -2.90 2.85", "O 2.14 1.15 -3.32", "O 0.82 3.80 1.61", "O -3.83 -1.49 -1.03", "O 3.06 -1.79 2.44", "O 1.71 -1.40 -3.70", "O -1.52 4.09 -0.15", "O -3.84 1.14 1.80", "O 4.09 1.50 0.92", "O -1.17 3.34 -2.77"], "highest_saddle": ["W 0.00 0.00 0.00", "O 1.17 -1.02 -0.94", "O 1.23 1.33 0.34", "O 0.33 -1.20 1.42", "O -0.72 1.25 -1.35", "O -1.35 0.99 1.10", "O -1.22 -1.12 -1.14", "O -2.12 -1.46 1.18", "Zr -0.60 -2.86 0.11", "Zr -0.49 2.96 -0.01", "Zr -2.98 0.02 -0.34", "O 1.90 0.92 -2.15", "Zr 2.98 0.10 -0.50", "Zr 0.39 -0.07 -3.03", "Zr -1.02 -0.31 2.89", "O 0.78 0.87 3.02", "O 3.21 -1.38 0.97", "O 1.23 -3.54 0.39", "Zr 2.08 2.29 2.30", "O 0.35 3.38 1.84", "O 3.64 1.19 1.21", "O -3.34 0.72 -2.23", "O 1.30 -1.74 -3.46", "O -3.81 1.69 0.34", "Zr 2.17 -2.96 2.23", "O 3.68 -1.44 -1.71", "O -0.77 1.21 -4.08", "O -1.20 -3.89 -1.47", "O 0.79 4.21 -0.76", "O -1.61 3.76 -1.64", "O -2.04 3.83 1.01"]}, "notes_on_the_results": {"doubts": ["r²SCAN's barrier changed by -0.81 eV from the smaller supercell to the larger, so it may not be converged in the cell's size.", "The r²SCAN search in 96 sites also met a path whose top is at only about 2.0 eV. It isn't counted, since it has a dip that relaxes to a form in which the whole supercell distorts, which may be an effect of its size. The real barrier could be that low."]}, "warnings_in_any_run_including_those_set_aside": {"cutoff_below_recommended": "The cutoff of 420 eV is below the recommended 500 eV.", "changed_orbitals": "An atom's p, d or f electrons moved to other orbitals or atoms between two SCF runs.", "changed_spin": "The magnetic moment of an atom or the cell changed by 0.1 Bohr magnetons between two SCF runs.", "barrier_in_doubt": "The path is highest at an end point, so it has no barrier, to the accuracy of force_tolerance.", "neb_end_point": "The first end point is at least 0.091 eV higher than another geometry on the same side of the energy maximum, so the barrier from this end point is underestimated."}, "run_times": ["a first look at one charge, with several r²SCAN relaxations side by side, in our DFT code (97 atoms): 594 s on 16 vCPUs (AMD EPYC).", "a stretch of the search, which is many r²SCAN relaxations and elastic bands, in our DFT code, 6 runs (97 to 241 atoms): 4,158 to 6,609 s each on 16 vCPUs (AMD EPYC).", "r²SCAN single point, in our DFT code, 2 runs (97 atoms): 22 to 25 s each on 16 vCPUs (AMD EPYC).", "r²SCAN single point, at the higher cutoff and on the finer mesh, in our DFT code, 7 runs (241 atoms): 70 to 107 s each on 16 vCPUs (AMD EPYC).", "relaxations in r²SCAN and then in HSE06, in our DFT code, 3 runs (97 atoms): 90 to 153 s each on 16 vCPUs (AMD EPYC).", "elastic bands in r²SCAN and then in HSE06, with their ends' relaxations, in our DFT code, 4 runs (97 atoms): 585 to 833 s each on 16 vCPUs (AMD EPYC).", "HSE06 single point, in our DFT code (97 atoms): 77 s on 16 vCPUs (AMD EPYC).", "r²SCAN single points that test a closed shell against spin-polarised states, in our DFT code, 3 runs (97 to 241 atoms): 69 to 258 s each on 16 vCPUs (AMD EPYC)."]}